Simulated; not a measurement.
{"formula": "Y11Rh4In9", "space_group": "Cmmm", "property": "electric field gradients and quadrupole couplings", "method": {"name": "r²SCAN", "program": "dft", "known_error": "In our tests on 74 crystals, 83 quadrupole couplings of various elements lay typically 10% from the measured ones, and within 25% four times in five, though small ones can be far off."}, "notes": ["The gradients are for atoms at rest. Vzz is the tensor's principal value of largest size. A coupling is the size of eQVzz/h, for the isotope's tabulated quadrupole moment Q (Stone, IAEA, INDC(NDS)-0833, 2021). A site's number counts its element's sites in the structure's order.", "Spin–orbit coupling is left out, which can move the gradients at and beside In. In our tests it moved some heavy elements' by next to nothing, and Bi's in Bi₂Se₃ by over half."], "caution": "Some of these results are doubtful; see the notes after them.", "structure": {"cell": {"a": 14.555, "b": 21.781, "c": 3.676}, "sites": [["Y", "2a", 0, 0, 0], ["Y", "4g", 0.3119, 0, 0], ["Y", "4i", 0, 0.1624, 0], ["Y", "4i", 0, 0.3749, 0], ["Y", "8p", 0.2464, 0.1689, 0], ["Rh", "8q", 0.154, 0.3982, 0.5], ["In", "2c", 0.5, 0, 0.5], ["In", "8q", 0.1042, 0.2643, 0.5], ["In", "8q", 0.1475, 0.0706, 0.5]], "relaxed_in": "r²SCAN", "starting_structure": "a calculated one from the Alexandria database"}, "values": {"sites": {"Y1": {"Vzz_1e21_V_per_m2": 4.12, "asymmetry": 0.9}, "Y2": {"Vzz_1e21_V_per_m2": 7.4, "asymmetry": 0.14}, "Y3": {"Vzz_1e21_V_per_m2": 1.55, "asymmetry": 0.42}, "Y4": {"Vzz_1e21_V_per_m2": 7.68, "asymmetry": 0.07}, "Y5": {"Vzz_1e21_V_per_m2": 3.92, "asymmetry": 0.74}, "Rh": {"Vzz_1e21_V_per_m2": 15.9, "asymmetry": 0.48}, "In1": {"Vzz_1e21_V_per_m2": 9.51, "asymmetry": 0.11, "Vzz_axis": "along c", "isotope": "115In", "quadrupole_coupling_size_MHz": 177, "highest_NQR_line_MHz": 29.5}, "In2": {"Vzz_1e21_V_per_m2": -9.03, "asymmetry": 0.71, "Vzz_axis": "towards a neighbouring Rh", "isotope": "115In", "quadrupole_coupling_size_MHz": 169, "highest_NQR_line_MHz": 26.9}, "In3": {"Vzz_1e21_V_per_m2": -9.9, "asymmetry": 0.49, "Vzz_axis": "towards a neighbouring Rh", "isotope": "115In", "quadrupole_coupling_size_MHz": 185, "highest_NQR_line_MHz": 30.2}}}, "ground_state": {"method": "r²SCAN", "program": "dft", "energy_above_hull_meV_per_atom": 0, "magnetic_order": "none"}, "notes_on_the_results": {"notes": ["By Löwdin's projections, In1's p orbital along the axis of Vzz holds 0.72 electrons, and the two across it 0.89 each on average; In2's p orbital along the axis of Vzz holds 0.89 electrons, and the two across it 0.76 each on average; In3's p orbital along the axis of Vzz holds 0.89 electrons, and the two across it 0.76 each on average. These counts move charge from anions to cations, so they compare only between sites with like neighbours, and to about 0.03 electron. In our tests an imbalance of under 0.2 electron followed the gradient poorly.", "At Y1, Y2, Y3, Y4, Y5 and Rh, a coarser mesh of k-points may change the gradient by up to a quarter, or by 0.04 × 10²¹ V/m² where it is small.", "Where the asymmetry is near 1, Vzz's sign and axis say little."]}, "run_times": {"this_property": ["r²SCAN single point with electric field gradients, 2 runs (24 atoms): 28 s (168 k-points) and 55 s (330 k-points) on 16 vCPUs (Intel Xeon).", "r²SCAN single point (24 atoms, 168 k-points): 46 s on 16 vCPUs (Intel Xeon).", "Together these used 34 vCPU-minutes."]}}